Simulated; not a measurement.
{"material": "Fm-3m Ir(111) on C2/c Pd₅B₂(201)", "family": "joints between two conductors", "design": {"substrate": "Pd5B2", "film": "Ir", "fit": 1}, "method": "One abrupt interface between two stoichiometric slabs in vacuum, at 0 K, with the film strained to the substrate. Indices are on the axes of each space group's standard setting. Each crystal was relaxed beforehand in r²SCAN+rVV10 in VASP. The learned potential PET-MAD ranked its faces and endings, and with D3 chose the arrangement, and but for magnetic metals and some other magnets set the film's thinning and inner displacements and each slab's far face, which DFT holds as they are. r²SCAN+rVV10 in our DFT code (PAW, 480 eV, dipole correction) relaxed up to 6 Å on each side of the interface, and the same atoms of each slab alone, for up to three pairs of endings. The values are those of the pair with the highest work of separation less the cost of its two cuts, which is the potential's less what the bare slabs gain in DFT.", "check_against_measurements": {"summary": "The works were compared with published values for 30 pairs. The 6 pairs of solid elements, whose values rest on estimated surface energies, were 0.27 J/m² off (root mean square), but the 24 of a metal on a carbide, nitride or boride, mostly measured as liquid drops and then raised by 28% (the median by which the solid metals' calculated surface energies exceed their liquids' measured surface tensions), were 1.3 J/m² too high on average, and their differences hardly beat predicting none (1.15 against 1.26 J/m²). The work functions of 41 faces, nearly all of elements, were 0.31 eV off, and 0.11 eV too low on average. Works between other compounds, and the distance, are unchecked. About a fifth of the library was added after this comparison: most of its magnets, ordered alloys and semimetals, every crystal of over 24 atoms, and those with Pr, Nd or a noble gas.", "properties": {"work of separation": {"bar": "missed, with an error in a change of 1.18 J/m², against a bar of 0.45 and 1.44 for predicting no change", "least_change_taken_as_resolved": "1.45 J/m²"}, "contact potential": {"bar": "missed, with an error in a change of 0.41 eV, against a bar of 0.30 and 0.82 for predicting no change", "least_change_taken_as_resolved": "0.45 eV"}}}, "warnings": ["Nothing tests how far the two crystals would react in time, or whether this interface could be grown. Other faces, endings or oxygen contents can give very different values."], "caution": "Some of these results are doubtful; see the notes after them.", "substrate": {"formula": "Pd5B2", "space_group": "C2/c", "lattice_lengths_A": [12.818, 4.963, 5.477], "face": "(201)", "cells_in_the_ending": 1, "outer_planes_before_relaxing": "Pd, Pd₃B at 0.5 Å, B at 0.8 Å, Pd at 1.1 Å", "on_the_relaxed_bare_face": "each element's outermost atom lies at a depth of 0.0 Å for Pd and 0.5 Å for B", "bare_work_function_eV": 4.88}, "film": {"formula": "Ir", "space_group": "Fm-3m", "lattice_lengths_A": [3.833, 3.833, 3.833], "face": "(111)", "cells_in_the_ending": 1, "outer_planes_before_relaxing": "Ir, Ir at 2.2 Å", "note": "The lattice lengths are the unstrained crystal's, and the bare levels the strained film's.", "bare_work_function_eV": 5.63}, "fit": "14 cells of Ir(111) on 2 of Pd₅B₂(201), with [11-2] along [1-1-2], in 88.7 Å² and 168 atoms; the film is strained by +1.9% and −2.3% in the plane and +0.2% along its normal", "values": {"work_of_separation_J_per_m2": 3.83, "shortest_distance_across_A": 2.1, "contact_potential_eV": 0.75}, "standard_errors": {}, "definitions": {"work_of_separation_J_per_m2": "The energy to part the interface into two relaxed slabs, with the film still strained.", "shortest_distance_across_A": "The shortest distance between an atom of the substrate and one of the film.", "contact_potential_eV": "The film's work function less the substrate's, on the bare faces that join."}, "search": ["the learned potential PET-MAD, with D3's dispersion, relaxed 48 placings of 3 pairs of endings, and has a work of separation of 4.03 J/m² for this one", "Pd₅B₂ ends, before relaxing and in one cell of its face, in Pd, Pd₃B at 0.5 Å, B at 0.8 Å, Pd at 1.1 Å"], "other_endings": ["in the same DFT with Pd₅B₂ ending in Pd₃B, B at 0.4 Å, Pd at 0.8 Å, Pd at 1.6 Å, which ranks 0.13 J/m² behind: contact potential +0.81 eV and work of separation 3.78 J/m², with a bare work function of 4.82 eV for Pd₅B₂ and Ir–B nearest across (its joined cell's furthest atom, of B, moved 1.19 Å; less sure, for the start of a reaction or of mixing)", "in the same DFT with Pd₅B₂ ending in Pd, Pd at 0.9 Å, Pd₃B at 1.4 Å, B at 1.6 Å, which ranks 0.40 J/m² behind: contact potential +0.93 eV and work of separation 3.52 J/m², with a bare work function of 4.70 eV for Pd₅B₂ and Ir–B nearest across (its joined cell's furthest atom, of B, moved 1.57 Å; less sure, for a rearranged joined cell)"], "bonding": "shortest distance across 2.10 Å (Ir–B, the film's atom first); contacts within 1.17 times their covalent radii and 0.7 Å of both atoms' shortest: Ir–B 9.0 per nm² at 2.10–2.28 Å, Ir–Pd 28.2 per nm² at 2.54–3.26 Å", "structure": {"cell_A": [[2.481, 8.933, 0.0], [-9.925, 0.0, 0.0], [0.0, 0.0, 38.4]], "symbols": "Pd B Pd Pd Pd B Pd Pd B Pd Pd Pd B Pd Pd B Pd Pd Pd B Pd Pd B Pd Pd Pd B Pd Pd B Pd Pd Pd B Pd Pd B Pd Pd Pd B Pd Pd B Pd Pd Pd B Pd Pd B Pd Pd Pd B Pd Pd B Pd Pd Pd B Pd Pd B Pd Pd Pd B Pd Pd B Pd Pd Pd B Pd Pd B Pd Pd Pd B Pd Ir Ir Ir Ir Ir Ir Ir Ir Ir Ir Ir Ir Ir Ir Ir Ir Ir Ir Ir Ir Ir Ir Ir Ir Ir Ir Ir Ir Ir Ir Ir Ir Ir Ir Ir Ir Ir Ir Ir Ir Ir Ir Ir Ir Ir Ir Ir Ir Ir Ir Ir Ir Ir Ir Ir Ir Ir Ir Ir Ir Ir Ir Ir Ir Ir Ir Ir Ir Ir Ir Ir Ir Ir Ir Ir Ir Ir Ir Ir Ir Ir Ir Ir Ir", "substrate_atoms": 84, "positions_from_the_learned_potential_A": [[-5.47, 3.9, 7.49], [-8.53, 0.02, 8.08], [-2.99, 5.43, 7.8], [-2.23, 1.62, 7.93], [-5.51, 6.9, 7.89], [-3.62, 3.49, 8.21], [-3.02, 8.3, 8.23], [-4.58, 1.81, 9.15], [-3.94, 6.7, 9.3], [-2.21, 3.6, 9.8], [-5.2, 8.62, 9.94], [-4.7, 4.86, 9.88], [-1.51, 1.61, 10.03], [-2.1, 6.46, 10.37], [-0.4, 0.11, 11.25], [-5.98, 4.97, 11.59], [-2.81, 1.66, 11.75], [-4.6, 6.72, 11.81], [-5.31, 2.92, 11.79], [-5.95, 8.56, 12.03], [-2.94, 4.5, 12.33], [-2.02, 7.06, 13.17], [-4.02, 2.99, 13.55], [-4.63, 8.68, 13.73], [-5.32, 4.76, 13.7], [-4.64, 0.99, 13.76], [-3.95, 6.66, 13.93], [-2.08, 2.59, 14.29], [-2.91, 5.17, 15.14], [-1.08, 1.1, 15.48], [-5.36, 6.67, 15.5], [-4.68, 2.9, 15.68], [-2.81, 7.97, 15.72], [-5.96, 4.66, 15.91], [-3.07, 0.71, 16.17], [-2.16, 3.26, 17.11], [-6.61, 8.19, 17.63], [-4.53, 4.83, 17.51], [-0.46, 1.18, 17.56], [-1.95, 6.12, 17.64], [-3.92, 2.93, 18.44], [-4.58, 7.56, 17.81], [-0.51, 3.9, 7.49], [-3.57, 0.02, 8.08], [-7.95, 5.43, 7.8], [-7.19, 1.62, 7.93], [-0.55, 6.9, 7.89], [-8.58, 3.49, 8.21], [1.94, 8.3, 8.23], [0.38, 1.81, 9.15], [1.02, 6.7, 9.3], [-7.17, 3.6, 9.8], [-0.24, 8.62, 9.94], [0.26, 4.86, 9.88], [-6.48, 1.61, 10.03], [-7.06, 6.46, 10.37], [-5.36, 0.11, 11.25], [-1.02, 4.97, 11.59], [-7.78, 1.66, 11.75], [0.36, 6.72, 11.81], [-0.34, 2.92, 11.79], [-0.99, 8.56, 12.03], [-7.9, 4.5, 12.33], [-6.98, 7.05, 13.17], [-8.96, 2.99, 13.53], [0.36, 8.66, 13.7], [-0.37, 4.79, 13.7], [-9.6, 0.99, 13.75], [1.01, 6.61, 13.89], [-7.04, 2.58, 14.34], [-7.89, 5.14, 15.17], [-5.97, 1.04, 15.47], [-0.3, 6.7, 15.54], [0.3, 2.94, 15.6], [2.23, 8.07, 15.72], [-0.98, 4.73, 16.0], [-7.93, 0.8, 16.35], [-7.03, 3.36, 17.34], [-1.6, 8.26, 17.69], [0.42, 4.69, 17.6], [-5.46, 0.99, 17.62], [-7.12, 6.14, 17.65], [-8.4, 1.83, 18.26], [0.49, 7.8, 17.77], [-0.77, 3.78, 30.91], [-1.91, 4.84, 28.74], [-0.4, 5.26, 26.54], [-0.82, 3.77, 24.3], [-1.97, 4.82, 22.11], [-0.47, 5.27, 19.97], [-3.43, 4.42, 30.91], [-4.57, 5.48, 28.74], [-3.06, 5.9, 26.54], [-3.48, 4.41, 24.31], [-4.62, 5.47, 22.13], [-3.16, 5.9, 19.96], [-6.09, 5.06, 30.91], [-7.23, 6.12, 28.74], [-5.72, 6.54, 26.54], [-6.14, 5.04, 24.33], [-7.27, 6.1, 22.13], [-5.77, 6.5, 19.98], [-0.06, 1.23, 30.91], [-1.21, 2.29, 28.74], [0.31, 2.71, 26.54], [-0.11, 1.22, 24.3], [-1.25, 2.26, 22.07], [0.27, 2.74, 19.74], [-2.72, 1.87, 30.91], [-3.86, 2.93, 28.74], [-2.35, 3.35, 26.54], [-2.77, 1.86, 24.3], [-3.91, 2.92, 22.12], [-2.34, 3.35, 19.83], [-5.38, 2.51, 30.91], [-6.52, 3.57, 28.74], [-5.01, 3.99, 26.54], [-5.43, 2.5, 24.32], [-6.59, 3.54, 22.12], [-5.09, 3.97, 19.93], [-8.04, 3.15, 30.91], [0.74, 4.21, 28.74], [-7.67, 4.63, 26.54], [-8.1, 3.13, 24.32], [0.7, 4.18, 22.08], [-7.7, 4.62, 19.9], [0.47, 8.25, 30.91], [-3.16, 0.38, 28.74], [-1.64, 0.8, 26.54], [0.42, 8.24, 24.32], [-3.19, 0.35, 22.09], [-1.69, 0.75, 19.91], [-2.19, 8.89, 30.91], [-5.81, 1.01, 28.74], [-4.3, 1.44, 26.54], [-2.24, 8.87, 24.32], [-5.87, 1.01, 22.14], [-4.29, 1.44, 19.92], [-7.33, 0.59, 30.91], [-8.47, 1.65, 28.74], [-6.96, 2.07, 26.54], [-7.39, 0.58, 24.3], [-8.52, 1.65, 22.07], [-6.97, 2.06, 19.8], [1.18, 5.7, 30.91], [0.04, 6.76, 28.74], [1.55, 7.18, 26.54], [1.12, 5.68, 24.32], [-0.0, 6.74, 22.12], [1.55, 7.14, 19.99], [-1.48, 6.34, 30.91], [-2.62, 7.4, 28.74], [-1.11, 7.82, 26.54], [-1.53, 6.32, 24.31], [-2.64, 7.39, 22.11], [-1.21, 7.81, 19.78], [-4.14, 6.97, 30.91], [-5.28, 8.03, 28.74], [-3.77, 8.45, 26.54], [-4.19, 6.96, 24.31], [-5.34, 8.05, 22.08], [-3.73, 8.49, 20.01], [-6.8, 7.61, 30.91], [1.98, 8.67, 28.74], [-8.91, 0.16, 26.54], [-6.85, 7.6, 24.3], [1.96, 8.67, 22.09], [-8.91, 0.1, 19.58]], "relaxed_positions_A": [[-5.47, 3.9, 7.49], [-8.53, 0.02, 8.08], [-2.99, 5.43, 7.8], [-2.23, 1.62, 7.93], [-5.51, 6.9, 7.89], [-3.62, 3.49, 8.21], [-3.02, 8.3, 8.23], [-4.58, 1.81, 9.15], [-3.94, 6.7, 9.3], [-2.21, 3.6, 9.8], [-5.2, 8.62, 9.94], [-4.7, 4.86, 9.88], [-1.51, 1.61, 10.03], [-2.1, 6.46, 10.37], [-0.4, 0.11, 11.25], [-5.98, 4.97, 11.59], [-2.81, 1.66, 11.75], [-4.6, 6.72, 11.81], [-5.31, 2.92, 11.79], [-5.95, 8.56, 12.03], [-2.94, 4.5, 12.33], [-2.02, 7.06, 13.16], [-4.01, 2.99, 13.53], [-4.6, 8.69, 13.7], [-5.32, 4.76, 13.7], [-4.62, 0.98, 13.76], [-3.95, 6.66, 13.94], [-2.06, 2.58, 14.26], [-2.92, 5.15, 15.15], [-1.07, 1.11, 15.48], [-5.37, 6.68, 15.49], [-4.68, 2.89, 15.66], [-2.81, 7.96, 15.71], [-5.98, 4.67, 15.93], [-3.05, 0.71, 16.14], [-2.15, 3.25, 17.11], [-6.61, 8.19, 17.68], [-4.53, 4.81, 17.49], [-0.43, 1.2, 17.58], [-1.94, 6.13, 17.65], [-3.93, 2.92, 18.43], [-4.57, 7.54, 17.81], [-0.51, 3.9, 7.49], [-3.57, 0.02, 8.08], [-7.95, 5.43, 7.8], [-7.19, 1.62, 7.93], [-0.55, 6.9, 7.89], [-8.58, 3.49, 8.21], [1.94, 8.3, 8.23], [0.38, 1.81, 9.15], [1.02, 6.7, 9.3], [-7.17, 3.6, 9.8], [-0.24, 8.62, 9.94], [0.26, 4.86, 9.88], [-6.48, 1.61, 10.03], [-7.06, 6.46, 10.37], [-5.36, 0.11, 11.25], [-1.02, 4.97, 11.59], [-7.78, 1.66, 11.75], [0.36, 6.72, 11.81], [-0.34, 2.92, 11.79], [-0.99, 8.56, 12.03], [-7.9, 4.5, 12.33], [-6.99, 7.06, 13.17], [-8.97, 2.99, 13.51], [0.39, 8.67, 13.68], [-0.37, 4.8, 13.71], [-9.58, 0.99, 13.76], [1.01, 6.61, 13.89], [-7.04, 2.57, 14.32], [-7.9, 5.14, 15.17], [-5.96, 1.04, 15.46], [-0.3, 6.74, 15.53], [0.29, 2.95, 15.6], [2.23, 8.08, 15.74], [-0.96, 4.77, 16.0], [-7.92, 0.79, 16.33], [-7.01, 3.33, 17.35], [-1.58, 8.26, 17.7], [0.42, 4.7, 17.59], [-5.43, 0.97, 17.62], [-7.11, 6.13, 17.65], [-8.4, 1.86, 18.28], [0.49, 7.84, 17.78], [-0.76, 3.78, 30.9], [-1.9, 4.84, 28.74], [-0.39, 5.26, 26.54], [-0.81, 3.77, 24.31], [-1.97, 4.82, 22.11], [-0.48, 5.26, 19.97], [-3.42, 4.42, 30.9], [-4.56, 5.48, 28.74], [-3.05, 5.9, 26.54], [-3.48, 4.41, 24.32], [-4.62, 5.46, 22.13], [-3.15, 5.9, 19.97], [-6.08, 5.06, 30.9], [-7.22, 6.12, 28.74], [-5.71, 6.54, 26.54], [-6.13, 5.04, 24.34], [-7.28, 6.09, 22.14], [-5.77, 6.5, 19.99], [-0.05, 1.23, 30.9], [-1.2, 2.29, 28.74], [0.32, 2.71, 26.54], [-0.11, 1.22, 24.3], [-1.25, 2.26, 22.08], [0.25, 2.74, 19.79], [-2.71, 1.87, 30.9], [-3.85, 2.93, 28.74], [-2.34, 3.35, 26.54], [-2.76, 1.85, 24.32], [-3.9, 2.91, 22.12], [-2.35, 3.35, 19.84], [-5.37, 2.51, 30.9], [-6.51, 3.57, 28.74], [-5.0, 3.99, 26.54], [-5.42, 2.5, 24.33], [-6.58, 3.53, 22.12], [-5.09, 3.98, 19.92], [-8.03, 3.14, 30.9], [0.75, 4.2, 28.74], [-7.66, 4.62, 26.54], [-8.1, 3.13, 24.32], [0.7, 4.17, 22.09], [-7.7, 4.62, 19.92], [0.48, 8.25, 30.9], [-3.15, 0.37, 28.74], [-1.63, 0.8, 26.54], [0.43, 8.23, 24.32], [-3.2, 0.35, 22.1], [-1.68, 0.75, 19.93], [-2.18, 8.89, 30.9], [-5.8, 1.01, 28.74], [-4.29, 1.43, 26.54], [-2.23, 8.87, 24.33], [-5.86, 1.02, 22.14], [-4.29, 1.43, 19.93], [-7.32, 0.59, 30.9], [-8.46, 1.65, 28.74], [-6.95, 2.07, 26.54], [-7.38, 0.58, 24.31], [-8.52, 1.64, 22.1], [-6.99, 2.05, 19.83], [1.19, 5.7, 30.9], [0.04, 6.76, 28.74], [1.56, 7.18, 26.54], [1.13, 5.68, 24.33], [-0.0, 6.74, 22.11], [1.55, 7.14, 19.99], [-1.47, 6.33, 30.9], [-2.61, 7.39, 28.74], [-1.1, 7.81, 26.54], [-1.52, 6.32, 24.32], [-2.64, 7.39, 22.12], [-1.2, 7.8, 19.79], [-4.13, 6.97, 30.9], [-5.27, 8.03, 28.74], [-3.76, 8.45, 26.54], [-4.19, 6.96, 24.32], [-5.33, 8.04, 22.09], [-3.74, 8.49, 20.01], [-6.79, 7.61, 30.9], [1.99, 8.67, 28.74], [-8.9, 0.16, 26.54], [-6.84, 7.6, 24.31], [1.96, 8.66, 22.1], [-8.91, 0.09, 19.62]], "largest_force_eV_per_A": 0.02}, "notes_on_the_results": {"warnings": ["The crystals have begun to react or mix, and the values include that. These atoms have lost at least half of their shortest bonds to their own crystal, and are bonded to the other: 1 Pd of Pd₅B₂ (from B to Ir)."]}, "run_times": ["structure search with the learned potential PET-MAD and D3 (168 atoms): 504 s on 16 vCPUs (AMD EPYC).", "r²SCAN+rVV10 relaxation of a slab in our DFT code, 7 runs (84 to 168 atoms): 45 to 657 s each on 16 vCPUs (AMD EPYC, Intel Xeon).", "r²SCAN+rVV10 single point of a slab in our DFT code, 3 runs (168 atoms): 338 to 546 s each on 60 vCPUs (AMD EPYC, Intel Xeon).", "r²SCAN+rVV10 single point of a slab in our DFT code, 4 runs (84 atoms): 39 to 123 s each on 16 vCPUs (AMD EPYC, Intel Xeon)."]}